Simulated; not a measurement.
{"formula": "Ba2(O2)F2", "space_group": "C2/m", "property": "effective masses", "method": {"name": "r²SCAN without spin–orbit coupling or phonons, as the bare bands' conductivity masses, averaged over each edge's carriers at 300 K", "program": "The DFT code and BoltzTraP2 26.3.1", "known_error": "We have no test on bands as narrow as its holes', whose masses depend strongly on the functional, and whose real carriers often hop as small polarons, while in our tests the electrons' masses of 12 semiconductors were 8% off HSE06's."}, "notes": ["A carrier's mass is the harmonic mean over directions.", "The distance to the next band is the least at one k-point, among the states within 0.1 eV of the edge.", "Values are capped at 50 mₑ. A heavier mass is only rough, and the interpolation's noise can make it far too light.", "Coordinates of k are in the reciprocal axes of the conventional cell.", "The remaining notes are on the crystal's structure and ground state.", "The gap in r²SCAN is typically 20 to 30% too narrow, by our tests."], "caution": "The crystal's structure or ground state is in some doubt; see the notes after the results.", "structure": {"cell": {"a": 6.903, "b": 4.712, "c": 6.966, "beta": 93.76}, "sites": [["Ba", "4i", 0.1976, 0, 0.7599], ["O", "4g", 0, 0.342, 0], ["F", "4i", 0.1824, 0, 0.3742]], "relaxed_in": "r²SCAN", "starting_structure": "a calculated one from the Open Quantum Materials Database"}, "values": {"electron_mass_mₑ": 1.3, "electron_masses_by_direction_mₑ": {"along b": 0.68, "at 9° from [10−1]": 1.2, "at 9° from [101]": 9.5}, "electron_density_of_states_mass_mₑ": 2.9, "effective_density_of_conduction_states_at_300_K_per_cm3": 1.2e+20, "conduction_bottom_at": "near k = (0, 0.54, 0)", "distance_to_the_next_conduction_band_eV": 0.81, "hole_mass_mₑ": 8.2, "hole_masses_by_direction_mₑ": {"along b": 4.3, "along a": 7.9, "normal to the ab plane": "over 50"}, "hole_density_of_states_mass_mₑ": 16, "effective_density_of_valence_states_at_300_K_per_cm3": 1.6e+21, "valence_top_at": "near k = (0, 0.61, 0)", "distance_to_the_next_valence_band_eV": 0.14}, "ground_state": {"method": "r²SCAN", "program": "dft", "energy_above_hull_meV_per_atom": 43, "magnetic_order": "none"}, "notes_on_the_results": {"notes": ["Holes, whose edge lies at a point near k = (0, 0.61, 0): 4.26 mₑ along b, 7.92 along a and 230 normal to the ab plane, with a harmonic mean of 8.21. Their density-of-states mass, with all bands and valleys, is 16.3 mₑ. At the edge's own wavevector, the next band lies 0.56 eV lower. Among the states within 0.1 eV of the edge, that vertical distance falls to about 0.14 eV.", "The remaining notes are on the crystal's structure and ground state.", "Another structure of this formula, one from OQMD in space group C2/m too but with its atoms arranged differently, lies 25 meV per atom below the crystal."]}, "run_times": {"this_property": ["r²SCAN single point with band energies, 6 runs (6 atoms, 96 k-points): from 8 s (bands at 1 k-point) to 23 s (bands at 320 k-points) on 4 vCPUs (AMD EPYC), summing to 95 s.", "BoltzTraP2, band interpolation and Boltzmann transport (6 atoms, 3 bands, 624 irreducible k-points): 8 s on 4 vCPUs (AMD EPYC).", "Together these used 6.9 vCPU-minutes."]}}